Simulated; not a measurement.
{"step": "Al(CH3CH(CH2)CH3)2(Me-amd)* → Al(CH3CH(CH2)CH3)2* + Me-amd*", "abbreviations": {"CH3CH(CH2)CH3": "isobutyl, C4H9", "Me-amd": "N,N'-dimethylacetamidinate, C4H9N2"}, "face": "RhAl(110)", "about": "Part of a network of reactions for the thermal atomic layer deposition of RhAl on itself. The slab was cut from the crystal at rev-vdW-DF2's lattice (a = 2.990 Å), and is 6.4 Å thick, with its lowest 50% of atoms held and Al and Rh outermost. In rev-vdW-DF2 it had the lowest surface energy of 8 endings of 5 low-index faces that aren't polar, each in its smallest cell, at chemical potentials midway between those of the film's equilibria with its two neighbouring solids. In rev-vdW-DF2's tests of this slab with Cl, CO and an adatom, a finer k-mesh than the energies' moved an energy of adsorption by up to 0.04 eV (2.3%), a wider cell (where the site was the same) by 0.009 eV (0.5%), and more held layers by 0.06 eV (3.7%), where the percentages are of those energies' mean size.", "method": "Plane-wave PAW DFT in our DFT code. rev-vdW-DF2 made the structures and vibrations, from starts that learned potentials proposed, and r²SCAN+rVV10, optB88-vdW and RPBE are single points on those structures. optB88-vdW is close kin to rev-vdW-DF2, so their agreement shows little, and RPBE has no dispersion, so it binds large fragments too weakly. A star marks what is adsorbed. Each fragment is alone in its cell on a clean face, where a film that grows is crowded and rough. Energies are electronic, with no zero-point energy unless they say so. The slab is Al56Rh56, with its lowest 56 atoms held, in a cell of 1.77 nm² by 27.5 Å, with a dipole correction. Its k-mesh is 2×2 shifted for structures and 2×2 shifted for energies, which are extrapolated from a Gaussian smearing of 0.2 eV. Each energy had a search for lower electronic states. rev-vdW-DF2's also tested for a magnet, and the other methods have spin only where it found one. Wavenumbers are with the slab held still, so by the reduced mass the stretch of a bond to one of its atoms is too low, by up to about half where that atom is much the lighter. Reactants and products are each at their lowest found, and apart, from runs that aren't among those timed here. Free molecules and solids were relaxed in rev-vdW-DF2 too, in cells and meshes of their own, and each method has one cutoff for them and the slab. Atoms count as bonded within 1.22 times the sum of their covalent radii plus 0.1 Å, and hollows of different stacking aren't told apart.", "search": "The learned potential PET-MAD began 32 scans, and refined the lowest, which it also tried at 24 other places. Another learned potential climbed from 32 copies of the lowest tops. DFT tried 5 of the lowest paths, and a lower one may exist. Moves between sites and conformers are taken to be faster than the step. One calculator jumped between all these structures, which is the likely cause of any warning on its trajectory's energy.", "known_errors": ["Against 15 barriers of small molecules on Ru, Rh, Ir and NiAl, derived from measurements (three are those of functionals that match molecular beams, one of them RPBE), the mean absolute error was 0.41 eV (46% of the mean size) in rev-vdW-DF2, 0.50 (55%) in r²SCAN+rVV10, 0.35 (39%) in optB88-vdW and 0.16 (18%) in RPBE. On average rev-vdW-DF2 put the 7 from the gas 0.56 eV (77%) too low, the 5 splittings on the surface 0.29 eV (31%) too low and the 3 recombinations 0.28 eV (22%) too high. In rev-vdW-DF2, 29 differences between them of over 0.2 eV (0.87 on average) were 58% off, and 86% had the right sign. So rev-vdW-DF2 missed our pass mark (0.2 eV and 25%, with differences under 50% off and 85% right in sign). RPBE met it. Trends between faces are barely tested. No measured case had a halogen, a precursor or a large ligand, or was on Mo or a silicide.", "In all 26 whole reactions that were checked against tabulated enthalpies (of metal halides, carbonyls and RuO₄), all four methods put the way from the gaseous precursor to the film too far uphill, by a mean 1.6 to 1.9 eV a molecule (47% to 57% of the mean size). Their spread doesn't show this error, and how it's shared among the steps is unknown.", "A random 162 steps were searched again on PET-MAD alone, about three times as hard and from another seed. In rev-vdW-DF2 its top was over 0.1 eV lower (about 14% of a typical barrier) in 24, and that much higher in 11. Only 10 of the lower ones were converged saddles that lead to the products, and those were at most 0.5 eV lower.", "As a test of the program alone, VASP made r²SCAN+rVV10 single points on the same structures for 1099 steps of smaller fragments without spin. Its barriers differed from our DFT code's by a mean 0.004 eV (0.6% of their mean size), and by at most 0.03."], "outcome": "The top is a saddle that was converged on DFT's forces, with a negative curvature along its mode. DFT relaxations from its two sides gave the structures before and after it. Those could stop at 0.05 eV/Å, so either may be a shelf and no true minimum.", "top_above_the_reactants_eV": {"rev-vdW-DF2": 0.18, "r²SCAN+rVV10": 0.21, "optB88-vdW": 0.19, "RPBE": -0.04, "range": "0.25 eV, 161% of their mean size (0.03 eV without RPBE)"}, "top_above_the_free_molecule_eV": {"rev-vdW-DF2": -1.84, "r²SCAN+rVV10": -2.14, "optB88-vdW": -1.91, "RPBE": 0.62, "range": "2.76 eV, 170% of their mean size (0.30 eV without RPBE)", "signs": "differ, but only by RPBE's"}, "reaction_energy_eV": {"rev-vdW-DF2": -0.13, "r²SCAN+rVV10": -0.12, "optB88-vdW": -0.11, "RPBE": -0.52, "range": "0.41 eV, 186% of their mean size (0.02 eV without RPBE)", "signs": "agree"}, "rates": {"about": "By transition-state theory, at kT/h over the highest in free energy of the top and the two sides, with no tunnelling, diffusion or count of equivalent paths. Where two fragments meet, a constant is per site, and is to be multiplied by both coverages. The adsorbate's atoms vibrate harmonically on a rigid slab, with imaginary modes and those under 50 cm⁻¹ raised to that, which understates the entropy of what is loosely bound.", "°C": [200, 300, 400], "forward": {"rev-vdW-DF2_zero_point_change_to_the_top_eV": -0.01, "rev-vdW-DF2_prefactor_over_the_top_at_300_°C_per_s": "1.1e+13", "log10_rate_constant_per_s": {"rev-vdW-DF2": [11.2, 11.6, 11.8], "r²SCAN+rVV10": [10.9, 11.3, 11.6], "optB88-vdW": [11.2, 11.5, 11.8], "RPBE": [13.0, 13.1, 13.1], "range": [2.1, 1.8, 1.5], "range_without_RPBE": [0.3, 0.3, 0.2]}}, "backward": {"rev-vdW-DF2_zero_point_change_to_the_top_eV": 0.05, "rev-vdW-DF2_prefactor_over_the_top_at_300_°C_per_s": "1.8e+11", "log10_rate_constant_per_s": {"rev-vdW-DF2": [7.4, 8.0, 8.5], "r²SCAN+rVV10": [7.2, 7.9, 8.4], "optB88-vdW": [7.6, 8.2, 8.6], "RPBE": [5.1, 6.2, 6.9], "range": [2.5, 2.0, 1.7], "range_without_RPBE": [0.4, 0.3, 0.2]}}, "from_the_gas": {"about": "Of an ideal gas that is trapped at every collision, and then either leaves or takes this step, on 15 sites a nm².", "collisions_per_site_and_s_at_10_Pa": [5400.0, 4900.0, 4500.0], "log10_chance_per_collision": {"rev-vdW-DF2": [0.0, 0.0, 0.0], "r²SCAN+rVV10": [0.0, 0.0, 0.0], "optB88-vdW": [0.0, 0.0, 0.0], "RPBE": [-15.8, -14.4, -13.5], "range": [15.8, 14.4, 13.5], "range_without_RPBE": [0.0, 0.0, 0.0]}}}, "in_rev-vdW-DF2": {"apart": {"Al(CH3CH(CH2)CH3)2(Me-amd)*": "Al to 1 Al and 2 Rh; H to 1 Rh; N to 1 Rh; N to 1 Al", "Al(CH3CH(CH2)CH3)2*": "Al to 1 Rh", "Me-amd*": "N to 1 Al; N to 1 Rh"}, "along_the_path": {"before": {"eV_against_the_top_on_the_structures_mesh": -0.09, "parting_Al1–N32_Å": 2.17, "bonded": "Al to 1 Al and 1 Rh; N to 1 Al; N to 1 Rh"}, "top": {"eV_against_the_top_on_the_structures_mesh": 0.0, "parting_Al1–N32_Å": 2.65, "bonded": "Al to 1 Rh; N to 1 Al; N to 1 Al and 1 Rh"}, "after": {"eV_against_the_top_on_the_structures_mesh": -0.01, "parting_Al1–N32_Å": 3.06, "bonded": "Al to 1 Rh; N to 1 Al; N to 1 Al and 1 Rh"}}, "at_the_top": {"bonds_to_the_slab_Å": {"Al1–Rh(s)": [2.46], "N32–Al(s)": [2.01], "N38–Al(s)": [2.24], "N38–Rh(s)": [2.31]}, "own_bonds_Å": {"Al1–C2": 2.01, "C2–C5": 1.54, "C5–C7": 1.53, "C5–C11": 1.53, "Al1–C15": 2.02, "C15–C18": 1.53, "C18–H19": 1.14, "C18–C20": 1.53, "C18–C24": 1.53, "C28–N32": 1.48, "N32–C33": 1.34, "C33–C34": 1.5, "C33–N38": 1.35, "N38–C39": 1.48}, "bader_charge_e": -0.22, "bader_charges_e": {"Al1": 2.07, "C2": -0.67, "C5": 0.09, "C7": 0.02, "C11": 0.03, "C15": -0.64, "C18": 0.06, "C20": 0.02, "C24": 0.02, "C28": 0.3, "N32": -1.38, "C33": 0.97, "C34": 0.01, "N38": -1.21, "C39": 0.3}, "work_function_eV": {"clean": 5.02, "with_it": 4.17}, "d_band_centre_of_the_bonded_atoms_when_clean_eV": -1.62, "largest_move_of_a_slab_atom_Å": 0.18, "wavenumbers_cm-1": "49i 28 40 44 53 85 88 102 107 113 125 126 134 143 160 172 200 205 215 223 232 235 255 262 279 288 290 327 332 344 367 381 384 415 424 445 518 556 566 593 601 626 655 795 797 811 880 895 926 931 933 937 938 973 997 998 1009 1035 1049 1063 1075 1086 1110 1122 1123 1140 1145 1153 1163 1189 1225 1250 1289 1304 1335 1342 1344 1353 1358 1361 1364 1370 1382 1387 1393 1413 1417 1420 1425 1427 1432 1434 1438 1442 1442 1450 1453 1457 1477 2413 2755 2847 2879 2880 2889 2909 2912 2917 2920 2922 2931 2932 2934 2957 2972 2974 2978 2985 2988 2989 2991 2991 2995 3024 3034 3079", "structure_Å": "Al1 0.00 0.00 2.31; C2 -1.70 0.29 3.33; H3 -2.46 -0.34 2.83; H4 -2.01 1.33 3.08; C5 -1.81 0.11 4.86; H6 -1.36 -0.86 5.14; C7 -3.28 0.10 5.31; H8 -3.85 -0.71 4.82; H9 -3.77 1.05 5.03; H10 -3.37 -0.03 6.40; C11 -1.06 1.21 5.61; H12 -1.17 1.09 6.70; H13 -1.45 2.20 5.34; H14 0.02 1.20 5.38; C15 1.76 0.19 3.27; H16 1.63 0.04 4.36; H17 2.46 -0.60 2.95; C18 2.45 1.55 3.04; H19 2.51 1.70 1.91; C20 1.65 2.73 3.58; H21 1.59 2.69 4.68; H22 0.62 2.76 3.19; H23 2.13 3.69 3.31; C24 3.89 1.58 3.54; H25 3.92 1.47 4.63; H26 4.48 0.76 3.10; H27 4.38 2.54 3.27; C28 1.05 -3.09 2.89; H29 1.16 -2.57 3.86; H30 1.94 -2.86 2.28; H31 1.04 -4.18 3.05; N32 -0.15 -2.64 2.15; C33 -1.35 -2.96 2.64; C34 -1.50 -3.51 4.03; H35 -0.59 -3.38 4.62; H36 -2.33 -3.04 4.57; H37 -1.72 -4.59 3.97; N38 -2.44 -2.86 1.84; C39 -3.73 -3.02 2.53; H40 -3.80 -3.98 3.08; H41 -3.93 -2.18 3.21; H42 -4.56 -3.02 1.79; Rh(s) 0.03 0.17 -0.14; Al(s) 0.05 -2.40 0.17; Al(s) -2.38 -4.19 0.04; Rh(s) -2.51 -1.57 -0.08"}}, "notes": ["Whatever has over nine atoms other than H is in a wider cell than the rest. Each energy is taken against its own cell's clean slab.", "In RPBE the reactant lies above the free molecule at this structure, so that method's rates here mean little.", "No barrier was sought between the gas and its adsorbed state.", "In RPBE the top lies below the reactants or the products, so the barrier is only the rise to the higher of those."], "run_times": ["a search for a fragment's poses with the learned potential PET-MAD (154 atoms): 1,745 s on 16 vCPUs (Intel Xeon).", "a search for a step's saddles with the learned potential PET-MAD (154 atoms): 2,053 s on 16 vCPUs (Intel Xeon).", "rev-vdW-DF2 search for a saddle and its ends in our DFT code, with the learned potential PET-MAD choosing the steps, 2 runs (154 atoms): 614 to 1,336 s each on 16 vCPUs (AMD EPYC).", "rev-vdW-DF2 relaxation of a slab in our DFT code (112 atoms): 67 s on 16 vCPUs (AMD EPYC).", "rev-vdW-DF2 single point on a slab in our DFT code, with a search for lower electronic states, 3 runs (112 to 154 atoms): 45 to 708 s each on 16 vCPUs (AMD EPYC, Intel Xeon).", "r²SCAN+rVV10 single point on a slab in our DFT code, with a search for lower electronic states, 2 runs (112 to 154 atoms): 139 to 294 s each on 16 vCPUs (AMD EPYC, Intel Xeon).", "optB88-vdW single point on a slab in our DFT code, with a search for lower electronic states, 2 runs (112 to 154 atoms): 38 to 139 s each on 16 vCPUs (AMD EPYC, Intel Xeon).", "RPBE single point on a slab in our DFT code, with a search for lower electronic states, 2 runs (112 to 154 atoms): 48 to 88 s each on 16 vCPUs (AMD EPYC, Intel Xeon).", "searches for saddles and their ends with a learned potential, and not DFT (154 atoms): 34 s on one shared H100.", "rev-vdW-DF2 force constants of an adsorbate by finite differences in our DFT code, 7 runs (154 atoms): 989 to 2,923 s each on 16 vCPUs (AMD EPYC, Intel Xeon)."]}